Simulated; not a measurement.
{"formula": "Ba2InSbO6", "space_group": "Fm-3m", "property": "dielectric response", "method": {"name": "r²SCAN perturbation theory, at 0 K", "program": "dft", "known_error": "In our tests against measurements, in r²SCAN, electronic permittivities of main-group and closed-shell compounds were typically 4% too high (65 crystals), and static ones under 20 were 4% off (85, mostly measured at room temperature)."}, "notes": ["The indices and the reflectance, at normal incidence, hold well below the gap and above the vibrations, and the polarisability is by Clausius and Mossotti's relation.", "Tensors have x along a and y in the plane of a and b, and a Born tensor is that of the atom at its site's listed position, with a row for each direction of the field.", "The listed frequencies are harmonic, at Γ and transverse, with each degenerate set given once. Stability away from Γ wasn't calculated.", "The values leave out spin–orbit coupling.", "The remaining notes are on the crystal's structure and ground state.", "The gap of an oxide of Zn, Cd, In or tetravalent Sn in r²SCAN is often half the real one."], "structure": {"cell": {"a": 8.291}, "sites": [["Ba", "8c", 0.25, 0.25, 0.25], ["In", "4a", 0, 0, 0], ["Sb", "4b", 0.5, 0.5, 0.5], ["O", "24e", 0.26, 0, 0]], "relaxed_in": "r²SCAN", "starting_structure": "a calculated one from the Materials Cloud three-dimensional crystals database, as copied in the data set Massive Atomic Diversity"}, "values": {"static_permittivity": 18.2, "electronic_permittivity": 4.26, "ionic_permittivity": 13.9, "refractive_index": 2.07, "principal_refractive_indices": [2.065, 2.065, 2.065], "birefringence": 0.0, "reflectance_below_the_gap": 0.121, "electronic_polarisability_Å3_per_formula_unit": 17.7, "static_permittivity_tensor": [[18.2, 0, 0], [0, 18.2, 0], [0, 0, 18.2]], "electronic_permittivity_tensor": [[4.26, 0, 0], [0, 4.26, 0], [0, 0, 4.26]], "born_charges_e": [{"site": "Ba", "mean": 2.74}, {"site": "In", "mean": 3.76}, {"site": "Sb", "mean": 4.82}, {"site": "O", "mean": -2.34, "tensor": [[-3.26, 0, 0], [0, -1.88, 0], [0, 0, -1.88]]}], "infrared_active_frequencies_cm-1": [127, 211, 307, 624], "permittivity_that_each_adds": [5.22, 5.58, 2.18, 0.96], "other_optical_frequencies_cm-1": [59, 114, 232, 352, 493, 750], "highest_polar_longitudinal_frequency_cm-1": 715}, "measured": ["Measured on Ba2InSbO6 (tetragonal): static permittivity 15.2 (at 1 MHz)."], "ground_state": {"method": "r²SCAN", "program": "dft", "energy_above_hull_meV_per_atom": 0, "magnetic_order": "none"}, "notes_on_the_results": {"notes": ["Of the 13.9 that the ions add to the mean permittivity, 5.58 comes from the vibration at 211 cm⁻¹ (kinetic energy 59% In and 37% O), 5.22 from that at 127 cm⁻¹ (55% Ba, 16% O, 16% Sb and 14% In) and 2.18 from that at 307 cm⁻¹ (54% Sb and 38% O). The polar vibrations' mean frequency, weighted by what each adds and taken over inverse squares, is 171 cm⁻¹.", "The lowest optical vibration's kinetic energy is 100% O, and the highest one's 100% O.", "The structure's symmetry forbids piezoelectricity."]}, "run_times": {"this_property": ["r²SCAN DFPT Γ-point phonons, permittivity and Born charges with their ground state (10 atoms, 5×5×5 k-mesh, 6×6×6 k-mesh for the field's response in a reduced basis): 2.7 min on 4 vCPUs (AMD EPYC 9R45)."]}}